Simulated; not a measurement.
{"material": "an amorphous solid of 12.1% Na₂O, 13.5% K₂O, 15.9% BaO, 4.3% Al₂O₃, 54.2% P₂O₅ by moles", "nominal_atomic_percent": {"Al": 1.69, "Ba": 3.13, "K": 5.31, "Na": 4.75, "O": 63.86, "P": 21.27}, "how_its_cells_were_made": "The learned potential PET-MAD-S 1.6 cooled 6 melts of about 101 atoms (starting temperature 2800 to 3200 K) at 61 to 71 K/ps, with its pressure corrected to DFT's, to 45% of their starting temperature, and then to 300 K in a few ps. VASP, in r²SCAN+rVV10 without spin, then relaxed each glass's atoms and volume at 0 K. Springs kept the hot anions from pairing. So fast a quench leaves more disorder than a real glass has, and the composition may really crystallise or unmix.", "cell": "Number 3 of 6. One cell's values scatter about the glass's.", "atoms_in_the_cell": {"Al": 2, "Ba": 4, "K": 5, "Na": 4, "O": 64, "P": 21}, "structure": {"method": "A learned potential's quench, last relaxed in r²SCAN+rVV10 by our DFT code.", "cubic_cell_side_angstrom": 11.391, "positions_angstrom": {"Al": [[5.78, 4.69, 1.55], [0.92, 5.89, 3.05]], "Ba": [[5.74, 10.07, 2.43], [3.17, 1.88, 10.54], [6.3, 3.59, 7.83], [0.56, 10.4, 5.96]], "K": [[6.43, 10.9, 9.06], [7.92, 8.42, 10.85], [8.97, 4.95, 10.66], [10.32, 9.21, 2.61], [1.97, 5.19, 8.15]], "Na": [[10.26, 2.4, 2.73], [4.44, 6.39, 5.1], [0.03, 7.13, 0.07], [10.3, 2.19, 7.78]], "O": [[10.09, 4.34, 3.75], [2.74, 8.31, 10.91], [10.95, 4.28, 7.04], [5.94, 6.23, 6.93], [9.78, 0.53, 5.96], [5.22, 8.95, 11.0], [2.99, 7.53, 6.98], [8.76, 5.21, 8.04], [3.93, 9.1, 8.83], [7.11, 7.85, 2.19], [7.84, 10.38, 6.54], [8.06, 2.32, 3.1], [4.72, 10.95, 4.7], [7.78, 1.62, 0.44], [0.61, 1.52, 10.35], [9.37, 5.81, 5.73], [1.77, 4.67, 3.97], [7.93, 1.31, 7.52], [3.39, 2.8, 3.73], [2.63, 10.8, 11.29], [10.17, 7.65, 9.73], [2.11, 3.62, 0.73], [0.41, 5.32, 1.51], [9.3, 6.95, 1.28], [3.1, 2.48, 7.9], [5.86, 3.09, 0.93], [8.4, 10.86, 1.66], [5.73, 2.32, 4.03], [4.32, 6.86, 9.73], [3.31, 10.06, 6.65], [6.83, 8.06, 8.6], [9.34, 8.83, 7.7], [5.28, 8.64, 6.74], [1.96, 3.14, 5.8], [0.76, 9.17, 0.74], [6.01, 2.01, 10.06], [3.95, 8.26, 3.87], [4.1, 4.42, 9.68], [11.0, 3.22, 0.58], [6.41, 5.4, 10.0], [7.37, 5.39, 1.65], [0.42, 8.87, 8.11], [4.74, 5.62, 0.48], [10.79, 6.72, 7.47], [7.56, 3.38, 5.43], [0.64, 4.98, 10.47], [5.09, 0.45, 7.12], [2.96, 0.91, 5.83], [9.6, 9.08, 5.19], [9.68, 2.5, 9.93], [3.05, 9.28, 1.82], [5.05, 4.61, 3.16], [10.1, 0.97, 0.57], [8.51, 6.39, 3.63], [10.99, 6.64, 3.96], [5.46, 0.63, 0.69], [7.43, 0.87, 5.04], [4.62, 4.07, 5.56], [8.53, 10.95, 10.52], [7.55, 7.97, 6.16], [2.04, 7.15, 2.69], [0.94, 1.29, 7.19], [0.95, 2.21, 3.64], [1.59, 9.31, 3.89]], "P": [[8.65, 0.27, 0.42], [8.67, 9.06, 6.32], [2.17, 9.54, 0.5], [10.72, 2.04, 10.89], [1.9, 3.17, 4.21], [9.79, 5.7, 4.22], [4.15, 8.32, 10.22], [10.62, 8.02, 8.37], [4.73, 3.52, 4.19], [4.23, 11.35, 6.03], [2.63, 8.48, 3.2], [6.23, 1.81, 0.15], [7.34, 2.36, 4.38], [9.94, 5.35, 7.15], [8.33, 0.55, 6.32], [2.22, 1.95, 6.83], [4.96, 5.45, 10.35], [3.81, 8.72, 7.28], [0.83, 4.31, 0.41], [6.43, 7.57, 7.27], [8.06, 6.7, 2.1]]}}, "density": {"method": "The volume that VASP's r²SCAN+rVV10 gave after the learned potential's quench.", "known_error": "It was 4% from the measured density (root mean square) in 45 oxide glasses and dense films.", "g_per_cm3": 2.88}, "thermal_conductivity": {"method": "Calculated by the harmonic theory of Allen and Feldman, in r²SCAN+rVV10 without spin, by our plane-wave PAW DFT code. That relaxed the cell's atoms again at its volume, to 0.003 eV/Å, and found its force constants by perturbation theory, at 500 eV and Γ. They were interpolated to 4×4×4 wavevectors, with the long-ranged forces of the Born charges. A mode's diffusivity sums its couplings to the others by the heat flux, and we gave that sum's delta function a Gaussian's standard deviation of 1.3 meV, which is four spacings of the lower half of the modes. The modes have Bose–Einstein statistics, and the structure is frozen at every temperature. Anharmonicity, the long free paths of sound waves, any electrons' heat and a film's interfaces are left out.", "known_error": "It usually reads low, and it failed its check on films. For about 55 bulk oxide glasses at room temperature, it gave a median 0.8 of the measured value, and 0.65 to 1.1 for eight in ten. About a quarter of those were measured as diffusivities, which we multiplied by our own heat capacities. For 19 oxide and nitride films the median was 0.8 too, but that range was 0.5 to 1.6, and it predicted the changes between one laboratory's films no better than assuming none. In–Zn and In–Ga–Zn oxides read 0.45 to 0.75, and no oxide of Hf or Zr could be checked. Other temperatures are nearly unchecked, and the cold values can be much lower still, as Si₃N₄'s was at 100 K.", "at_300_k_w_per_m_k": 0.47, "along_x_y_and_z_at_300_k_w_per_m_k": [0.496, 0.449, 0.464], "by_temperature_w_per_m_k": {"100 K": 0.315, "150 K": 0.377, "200 K": 0.418, "250 K": 0.447, "300 K": 0.47, "400 K": 0.502, "500 K": 0.523, "600 K": 0.537}}, "dielectric_response": {"method": "Perturbation theory in r²SCAN+rVV10 by our DFT code, on a shifted 2×2×2 mesh, with the ions' part from the harmonic modes at Γ. One soft mode can dominate that part in a cell.", "known_error": "These weren't themselves checked against measurements. In 356 oxide cells both constants were a median 2% above those of a method in VASP, whose static constant erred by about 25% against measured oxides. That one was 1.6 to 1.8 times too high for five of nine films with much La or Zr, and only 0.4 to 0.6 of the four highest measured constants, those of Nb₂O₅, SrTa₂O₆, LaLuO₃ and a bismuth borate.", "electronic_dielectric_constant": 2.34, "static_dielectric_constant": 6.16, "mean_born_charges_e": {"Al": 2.89, "Ba": 2.69, "K": 1.21, "Na": 1.11, "O": -1.52, "P": 3.36}}, "run_times": ["r²SCAN+rVV10 relaxation, perturbation theory with a field and Allen–Feldman sums in our DFT code (100 atoms): 650 s on 16 vCPUs (AMD EPYC)."]}